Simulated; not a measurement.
{"step": "TiCpCl3* + SiI3* → TiCpCl2* + SiClI3*", "abbreviations": {"Cp": "cyclopentadienyl, C5H5"}, "face": "C54-TiSi₂(111)", "about": "Part of a network of reactions for the thermal atomic layer deposition of TiSi2 on itself. The slab was cut from the crystal at rev-vdW-DF2's lattice (a = 4.805, b = 8.267, c = 8.541 Å), and is 6.9 Å thick, with its lowest 42% of atoms held and Si outermost. In rev-vdW-DF2 it had the lowest surface energy of 26 endings of 9 low-index faces that aren't polar, each in its smallest cell, at chemical potentials midway between those of the film's equilibria with its two neighbouring solids. In rev-vdW-DF2's tests of this slab with Cl, CO and an adatom, a finer k-mesh than the energies' moved an energy of adsorption by up to 0.01 eV (1.1%), a wider cell (where the site was the same) by 0.006 eV (0.5%), and more held layers by 0.04 eV (3.5%), where the percentages are of those energies' mean size. The film is taken to be this form of the crystal, though it may grow in another, or be amorphous.", "method": "Plane-wave PAW DFT in our DFT code. rev-vdW-DF2 made the structures and vibrations, from starts that learned potentials proposed, and r²SCAN+rVV10, optB88-vdW and RPBE are single points on those structures. optB88-vdW is close kin to rev-vdW-DF2, so their agreement shows little, and RPBE has no dispersion, so it binds large fragments too weakly. A star marks what is adsorbed. Each fragment is alone in its cell on a clean face, where a film that grows is crowded and rough. Energies are electronic, with no zero-point energy unless they say so. The slab is Ti32Si64, with its lowest 40 atoms held, in a cell of 1.82 nm² by 27.5 Å, with a dipole correction. Its k-mesh is 2×2 shifted for structures and 2×2 shifted for energies, which are extrapolated from a Gaussian smearing of 0.2 eV. Each energy had a search for lower electronic states. rev-vdW-DF2's also tested for a magnet, and the other methods have spin only where it found one. Wavenumbers are with the slab held still, so by the reduced mass the stretch of a bond to one of its atoms is too low, by up to about half where that atom is much the lighter. Reactants and products are each at their lowest found, and apart, from runs that aren't among those timed here. For a metal complex that any cycle doses, a whole silane, H2, O2, O3 and N2O, that is only among the forms in which it lands from the gas. Atoms count as bonded within 1.22 times the sum of their covalent radii plus 0.1 Å, and hollows of different stacking aren't told apart.", "search": "The learned potential PET-MAD began 18 scans and 40 guesses with the bonds half made, and refined the lowest, which it also tried at 24 other places. Another learned potential climbed from 32 copies of the lowest tops. DFT tried 2 of the lowest paths, and a lower one may exist. Moves between sites and conformers are taken to be faster than the step. One calculator jumped between all these structures, which is the likely cause of any warning on its trajectory's energy.", "known_errors": ["Against 15 barriers of small molecules on Ru, Rh, Ir and NiAl, derived from measurements (three are those of functionals that match molecular beams, one of them RPBE), the mean absolute error was 0.41 eV (46% of the mean size) in rev-vdW-DF2, 0.50 (55%) in r²SCAN+rVV10, 0.35 (39%) in optB88-vdW and 0.16 (18%) in RPBE. On average rev-vdW-DF2 put the 7 from the gas 0.56 eV (77%) too low, the 5 splittings on the surface 0.29 eV (31%) too low and the 3 recombinations 0.28 eV (22%) too high. In rev-vdW-DF2, 29 differences between them of over 0.2 eV (0.87 on average) were 58% off, and 86% had the right sign. So rev-vdW-DF2 missed our pass mark (0.2 eV and 25%, with differences under 50% off and 85% right in sign). RPBE met it. Trends between faces are barely tested. No measured case had a halogen, a precursor or a large ligand, or was on Mo or a silicide.", "In all 26 whole reactions that were checked against tabulated enthalpies (of metal halides, carbonyls and RuO₄), all four methods put the way from the gaseous precursor to the film too far uphill, by a mean 1.6 to 1.9 eV a molecule (47% to 57% of the mean size). Their spread doesn't show this error, and how it's shared among the steps is unknown.", "A random 162 steps were searched again on PET-MAD alone, about three times as hard and from another seed. In rev-vdW-DF2 its top was over 0.1 eV lower (about 14% of a typical barrier) in 24, and that much higher in 11. Only 10 of the lower ones were converged saddles that lead to the products, and those were at most 0.5 eV lower.", "As a test of the program alone, VASP made r²SCAN+rVV10 single points on the same structures for 1099 steps of smaller fragments without spin. Its barriers differed from our DFT code's by a mean 0.004 eV (0.6% of their mean size), and by at most 0.03."], "outcome": "The top is a saddle that was converged on DFT's forces, with a negative curvature along its mode. DFT relaxations from its two sides gave the structures before and after it. Those could stop at 0.05 eV/Å, so either may be a shelf and no true minimum. It's the highest point of a path of several stages, not all of which DFT followed.", "top_above_the_reactants_eV": {"r²SCAN+rVV10": 0.86, "optB88-vdW": 0.85, "RPBE": 1.62}, "reaction_energy_eV": {"rev-vdW-DF2": 0.67, "r²SCAN+rVV10": 0.61, "optB88-vdW": 0.71, "RPBE": 0.92, "range": "0.31 eV, 43% of their mean size (0.10 eV without RPBE)", "signs": "agree"}, "rates": {"about": "By transition-state theory, at kT/h over the highest in free energy of the top and the two sides, with no tunnelling, diffusion or count of equivalent paths. Where two fragments meet, a constant is per site, and is to be multiplied by both coverages. The adsorbate's atoms vibrate harmonically on a rigid slab, with imaginary modes and those under 50 cm⁻¹ raised to that, which understates the entropy of what is loosely bound.", "°C": [200, 300, 400], "forward": {"rev-vdW-DF2_zero_point_change_to_the_top_eV": -0.02, "rev-vdW-DF2_prefactor_over_the_top_at_300_°C_per_s": "3.5e+11", "log10_rate_constant_per_s": {"rev-vdW-DF2": [3.3, 4.7, 5.7], "r²SCAN+rVV10": [2.6, 4.2, 5.3], "optB88-vdW": [2.7, 4.3, 5.4], "RPBE": [-5.5, -2.6, -0.4], "range": [8.8, 7.3, 6.1], "range_without_RPBE": [0.7, 0.5, 0.4]}}, "backward": {"rev-vdW-DF2_zero_point_change_to_the_top_eV": -0.03, "rev-vdW-DF2_prefactor_over_the_top_at_300_°C_per_s": "1.4e+12", "log10_rate_constant_per_s": {"rev-vdW-DF2": [11.0, 11.3, 11.4], "r²SCAN+rVV10": [9.8, 10.2, 10.5], "optB88-vdW": [10.9, 11.1, 11.3], "RPBE": [4.9, 6.2, 7.1], "range": [6.1, 5.1, 4.3], "range_without_RPBE": [1.2, 1.1, 0.9]}}}, "in_rev-vdW-DF2": {"apart": {"TiCpCl3*": "no bond to the slab", "SiI3*": "I to 1 Si; Si to 1 Si and 1 Ti", "TiCpCl2*": "Ti to 2 Si and 1 Ti; Cl to 1 Ti", "SiClI3*": "I to 1 Ti"}, "along_the_path": {"before": {"eV_against_the_top_on_the_structures_mesh": -0.28, "parting_Ti1–Cl14_Å": 2.58, "forming_Cl14–Si16_Å": 4.07, "bonded": "Ti to 2 Si and 1 Ti; Cl to 1 Ti; Cl to 1 Si; Cl to 1 Si and 1 Ti; Si to 1 Si"}, "top": {"eV_against_the_top_on_the_structures_mesh": 0.0, "parting_Ti1–Cl14_Å": 3.37, "forming_Cl14–Si16_Å": 2.86, "bonded": "Ti to 2 Si and 1 Ti; Cl to 1 Ti (×2); Cl to 1 Si; Si to 1 Si; I to 1 Ti"}, "after": {"eV_against_the_top_on_the_structures_mesh": -0.17, "parting_Ti1–Cl14_Å": 3.76, "forming_Cl14–Si16_Å": 2.18, "bonded": "Ti to 2 Si and 1 Ti; Cl to 1 Ti (×2); Cl to 1 Si; Si to 1 Si; I to 1 Si and 1 Ti"}}, "at_the_top": {"bonds_to_the_slab_Å": {"Ti1–Si(s)": [2.92, 2.92], "Ti1–Ti(s)": [2.98], "Cl12–Ti(s)": [2.62], "Cl13–Si(s)": [2.35], "Cl14–Ti(s)": [2.53], "Si16–Si(s)": [2.43], "I17–Ti(s)": [3.13]}, "own_bonds_Å": {"Ti1–C2": 2.36, "Ti1–C4": 2.33, "C2–C4": 1.42, "Ti1–C6": 2.35, "C4–C6": 1.42, "Ti1–C8": 2.4, "C6–C8": 1.42, "Ti1–C10": 2.4, "C2–C10": 1.42, "C8–C10": 1.42, "Ti1–Cl12": 2.39, "Ti1–Cl13": 2.5, "I15–Si16": 2.51, "Si16–I17": 2.69, "Si16–I18": 2.53}, "bader_charge_e": -1.05, "bader_charges_e": {"Ti1": 1.52, "C2": -0.15, "C4": -0.13, "C6": -0.12, "C8": -0.12, "C10": -0.15, "Cl12": -0.63, "Cl13": -0.65, "Cl14": -0.65, "I15": -0.41, "Si16": 0.86, "I17": -0.38, "I18": -0.4}, "work_function_eV": {"clean": 4.68, "with_it": 4.61}, "d_band_centre_of_the_bonded_atoms_when_clean_eV": 1.13, "moment_of_the_cell_μB": 0.4, "largest_move_of_a_slab_atom_Å": 0.36, "wavenumbers_cm-1": "78i 16 23 29 40 42 49 58 61 65 71 76 80 100 103 115 128 135 155 160 185 200 212 238 244 301 315 338 350 361 586 588 800 809 822 825 832 897 904 1005 1010 1049 1059 1126 1246 1354 1365 1420 1426 3127 3134 3142 3149 3157", "structure_Å": "Ti1 0.00 0.00 1.71; C2 -1.64 1.14 2.97; H3 -2.04 2.09 2.62; C4 -0.48 0.98 3.78; H5 0.17 1.78 4.12; C6 -0.30 -0.41 4.01; H7 0.53 -0.86 4.56; C8 -1.34 -1.11 3.36; H9 -1.47 -2.18 3.33; C10 -2.18 -0.15 2.72; H11 -3.09 -0.36 2.18; Cl12 0.95 -2.19 1.52; Cl13 2.34 0.59 2.36; Cl14 0.43 3.34 1.60; I15 1.92 6.00 3.69; Si16 -0.02 6.12 2.11; I17 -0.50 8.77 2.22; I18 -2.18 5.36 3.18; Ti(s) 0.63 -1.26 -0.91; Si(s) 0.87 1.26 -0.78; Si(s) -1.77 -1.55 -0.02; Si(s) 2.81 0.14 0.10; Ti(s) 0.08 3.63 -0.88; Si(s) 0.28 6.20 -0.30; Ti(s) -0.43 8.59 -0.91"}}, "notes": ["TiCpCl3* is taken as it lands from the gas, with no full bond from its Ti to the slab. A form with one may be much lower, and may be the one in which it lands on another face.", "SiClI3* is taken as it lands from the gas, with no full bond from its Si to the slab. A form with one may be much lower, and may be the one in which it lands on another face.", "Whatever has over nine atoms other than H is in a wider cell than the rest. Each energy is taken against its own cell's clean slab.", "Past the top further bonds part, to give TiCpCl2* + SiClI2* + I*, so the path doesn't end at the equation's products, and any backward rate follows only from detailed balance."], "run_times": ["a search for a fragment's poses with the learned potential PET-MAD (110 atoms): 641 s on 16 vCPUs (AMD EPYC).", "a search for a step's saddles with the learned potential PET-MAD (114 atoms): 2,482 s on 16 vCPUs (AMD EPYC).", "rev-vdW-DF2 search for a saddle and its ends in our DFT code, with the learned potential PET-MAD choosing the steps, 2 runs (114 atoms): 1,521 to 3,697 s each on 16 vCPUs (AMD EPYC, Intel Xeon).", "rev-vdW-DF2 relaxation of a slab in our DFT code (96 atoms): 48 s on 16 vCPUs (AMD EPYC).", "rev-vdW-DF2 single point on a slab in our DFT code, with a search for lower electronic states, 3 runs (96 to 114 atoms): 40 to 223 s each on 16 vCPUs (AMD EPYC).", "r²SCAN+rVV10 single point on a slab in our DFT code, with a search for lower electronic states, 2 runs (96 to 114 atoms): 135 to 255 s each on 16 vCPUs (AMD EPYC).", "optB88-vdW single point on a slab in our DFT code, with a search for lower electronic states, 2 runs (96 to 114 atoms): 49 to 632 s each on 16 vCPUs (AMD EPYC, Intel Xeon).", "RPBE single point on a slab in our DFT code, with a search for lower electronic states, 2 runs (96 to 114 atoms): 27 to 522 s each on 16 vCPUs (AMD EPYC, Intel Xeon).", "searches for saddles and their ends with a learned potential, and not DFT (114 atoms): 21 s on one shared H100.", "rev-vdW-DF2 force constants of an adsorbate by finite differences in our DFT code, 3 runs (114 atoms): 1,423 to 6,600 s each on 16 vCPUs (AMD EPYC, Intel Xeon)."]}